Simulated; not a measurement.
{"formula": "MoFe2P12", "space_group": "Pbcn", "property": "point defect", "of": {"defect": "S on P's site", "site": ["P", "8d", 0.2025, 0.0315, 0.5002]}, "method": {"name": "DD-RSH-CAM supercell at one k-point, with the atoms held where r²SCAN left them after a search in PBEsol, and corrected for its size", "program": "VASP 6.6.1, with our DFT code for the band gap and the permittivities, and pydefect 0.10.1 for the correction", "known_error": "Seventeen donors' levels were 0.19 eV from measured ones on average, but the six deeper than 0.1 eV were 0.4 off and the worst 1.7."}, "notes": ["Only the nearest neighbours are listed, so longer bonds may be left out.", "A shallow level's depth isn't the hybrid's own, since the model takes its mass and permittivity from the study in r²SCAN.", "The remaining notes are on the crystal's structure and ground state.", "r²SCAN puts the magnetic metals Cr, Fe and Co too low in energy beside many of their compounds, so one that has been made can seem unstable, most of all where that element is among its competing phases."], "caution": "Some of these results are doubtful; see the notes after them.", "values": {"host_band_gap_eV": 0.53, "stable_charges": [1, 0], "further_charges_may_be_stable": true, "transition_levels": [{"charges": "+1/0", "above_valence_band_eV": 0.52, "below_conduction_band_eV": 0.01, "kind": "shallow donor"}]}, "structure": {"cell": {"a": 13.734, "b": 5.676, "c": 11.102}, "sites": [["Mo", "4c", 0, 0.1001, 0.25], ["Fe", "8d", 0.1505, 0.3961, 0.5417], ["P", "8d", 0.0081, 0.2461, 0.6012], ["P", "8d", 0.0872, 0.4381, 0.3559], ["P", "8d", 0.0917, 0.235, 0.0609], ["P", "8d", 0.1686, 0.016, 0.8044], ["P", "8d", 0.1893, 0.3807, 0.7295], ["P", "8d", 0.2025, 0.0315, 0.5002]], "relaxed_in": "r²SCAN", "starting_structure": "a measured one from the Crystallography Open Database"}, "ground_state": {"method": "r²SCAN", "program": "our DFT code", "energy_above_hull_meV_per_atom": 3, "magnetic_order": "none"}, "notes_on_the_results": {"notes": ["Those differ slightly, which adds to the error of any difference between the runs, and can by itself fail a check.", "Charges from +1 to −1 were calculated, in a supercell of 120 atoms whose images lie 11.4 Å apart. There, at one mean-value k-point, away from Γ, VASP relaxed twelve defect structures with PBEsol, and then, with r²SCAN, the best at each charge that the defect held. A relaxation stops, often at its first step in the second functional, once it is predicted to gain under 4 meV more in the first or 8 meV in the second, and that gain is counted. One that runs out of steps may have up to 50 meV left. The size correction (after Kumagai and Oba) uses a static permittivity of 23 to 24 by axis, from our DFT code's perturbation theory with r²SCAN. That functional gives this crystal a direct gap of only 0.53 eV, so the permittivity is a rough one, from a coarse k-mesh that avoids the points of high symmetry. Of three sites it is on the one that is lowest at a charge of +1, by 0.02 and 0.46 eV in PBEsol. Its other charges were started only there, and on another site its levels may differ. Of the six sites that P has, only three were calculated.", "VASP then ran DD-RSH-CAM on two of the defect's structures and on the perfect cell, with the atoms held. Those are the states that were stable in r²SCAN or might become so, and the hybrid hasn't tested any other charge. The valence-band top is the perfect cell's highest level, moved by r²SCAN's step from its k-point to the true top, and the gap of 0.5 eV is DD-RSH-CAM's by our DFT code. DD-RSH-CAM's share of exact exchange falls from 100% at short range to 5% at long range, which is the inverse of the crystal's electronic permittivity, and is half way between at 0.3 Å. Where a band edge is made of d levels whose shell isn't full, DD-RSH-CAM's gap can be far too wide: by 1 to 3 eV in the monoxides from MnO to NiO (Liu et al., 2020, J. Phys.: Condens. Matter 32, 015502). In our tests it is 0.7 eV too wide in TiO₂, whose shell is empty, and in LiCoO₂, whose cobalt has no moment, it is 6.5 eV where HSE06 gives 4.2.", "As the Fermi level rises through the gap, the defect's charge goes from +1 to 0. (+1/0) is shallow: no deeper state of its electron was found, and a hydrogen-like model with a calculated band mass of 0.61 free-electron masses binds it by roughly 0.015 eV. No negative state was found to be stable in the gap.", "Counting from the valence-band top, the study from r²SCAN's energies, in HSE06's gap of 0.6 eV, has (+1/0) shallow, about 0.015 eV from the conduction-band bottom by a hydrogen-like model.", "At a charge of +1, it has 2 Fe at 2.20 to 2.23 Å and 2 P at 2.25 to 2.29 Å, where P had 2 Fe at 2.21 to 2.24 Å and 2 P at 2.24 Å.", "In DD-RSH-CAM some of the charge is in a band at a charge of 0, so that state is left out.", "At a charge of +1, DD-RSH-CAM leaves a force of 1.0 eV/Å, net of any in the perfect cell, on an atom, so that state might gain up to some tenths of an eV by relaxing.", "This method can miss carriers that trap themselves on low-spin Co in its oxides, so it may miss one on Fe here, and a shallow level may in truth be deep. At a charge of −1 the extra electrons spread widely from each of the search's usual starting structures that settled in PBEsol, whose conduction band lies too low. So four distorted starting structures were relaxed again at a k-point where that band lies 0.35 eV higher. None gave a settled structure with those electrons localised in the gap. A DX centre isn't ruled out.", "These further numbers aren't settled. A state at a charge of 0 isn't counted, since some of the charge is in a band. If it is counted, then by DD-RSH-CAM's own states, at +1 and 0, (+1/0) lies 0.05 eV inside the conduction band. The energy of so spread an electron depends on the cell. At its one k-point, the perfect crystal's lowest empty level lies 0.34 eV above the conduction-band bottom, and the electron gains up to 0.08 eV by exchange with itself.", "The remaining notes are on the crystal's structure and ground state.", "In r²SCAN, a gap as narrow as this crystal's is often half the real one, or less."]}, "run_times": {"this_property": ["Our DFT code, r²SCAN DFPT permittivity and Born charges with their ground state (60 atoms, 60 k-points, further k-points of its own for the field's response): 7.2 min on 16 vCPUs (AMD EPYC).", "Our DFT code, RPA@r²SCAN dielectric matrix at one q-point with its ground state (60 atoms, 2 k-points, 3,610 empty bands, 100 eV screening cutoff): 6.7 min on 16 vCPUs (AMD EPYC).", "Our DFT code, DD-RSH-CAM single point (60 atoms, 8 k-points): 5.7 min on 32 vCPUs (AMD EPYC).", "Our DFT code, DD-RSH-CAM's screened stand-in single point with band energies, 2 runs (60 atoms, 8 k-points): 6.4 min (bands at 2 k-points) and 10 min (bands at 4 k-points) on 32 vCPUs (AMD EPYC).", "Our DFT code, r²SCAN single point (60 atoms, 12 k-points): 29 s on 4 vCPUs (AMD EPYC).", "Our DFT code, HSE06 single point with band energies (60 atoms, 8 k-points, bands at 2 k-points): 6.2 min on 32 vCPUs (AMD EPYC).", "Our DFT code, r²SCAN single point with band energies (60 atoms, 45 k-points, bands at 4 k-points): 18 s on 16 vCPUs (AMD EPYC).", "Our DFT code, r²SCAN DFPT permittivity and Born charges with their ground state (60 atoms, 12 k-points): 30 min on 16 vCPUs (AMD EPYC).", "Our DFT code, r²SCAN DFPT Γ-point phonons with their ground state (60 atoms, 12 k-points): 11 h on 16 vCPUs (AMD EPYC).", "pydefect, finite-size charge corrections, 12 runs: 2 to 4 s each on 4 vCPUs (AMD EPYC), summing to 30 s.", "Its runs, timed or not, include those on the perfect crystal, and the semilocal search for the defect's structures."]}}